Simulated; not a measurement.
{"formula": "Hg2OI", "space_group": "C2/c", "property": "relaxed structure and formation energy", "method": {"name": "r²SCAN+rVV10", "program": "dft", "known_error": "On compounds with a large volume per atom in our tests, it missed measured formation enthalpies by 0.06 eV per atom and volumes by 1.7% on average. Its competing phases and elements may have used any of our builds. Put on one zero, their energies agreed within 0.13 meV per atom in nine of ten, but about one magnetic run in fifty ended in another state."}, "notes": ["A learned potential took the relaxation's first steps, and DFT finished it. No distortion of lower symmetry was looked for, except any that an order of spins or orbitals brings, so the crystal may be unstable against one.", "The values with spin–orbit coupling rest on a further run, with no atom moved. All the others leave it out.", "The hull is built from a list of measured and predicted phases of these elements, in the same method. Most of those were relaxed by a learned potential and then loosely by DFT, which in a few left the potential's cell as it was.", "A label such as Hg1 counts that element's sites, in the structure's order.", "The gap in r²SCAN+rVV10 is typically 20 to 30% too narrow, by our tests."], "values": {"formation_energy_eV_per_atom": -0.376, "energy_above_hull_meV_per_atom": 0, "cohesive_energy_eV_per_atom": 1.82, "band_gap_eV": 1.12, "gap_is_direct": false, "least_direct_gap_eV": 1.29, "density_g_per_cm3": 8.98, "volume_Å3_per_atom": 25.16, "magnetic_order": "none", "formation_energy_with_spin_orbit_eV_per_atom": -0.368, "band_gap_with_spin_orbit_eV": 1.06, "least_direct_gap_with_spin_orbit_eV": 1.25, "dimensions_of_bonding": 3, "is_polar": false, "nearest_neighbours_Å": {"Hg–O": 2.13, "Hg–I": 3.07}, "neighbours": {"Hg1": "1 O at 2.15 Å, 1 Hg at 2.57 Å (O–Hg–Hg 176°) and 4 I at 3.47 to 3.68 Å [2 more Hg at 3.60 to 3.67 Å]", "Hg2": "3 O (2 at 2.13 and 1 at 2.57 Å, the nearest two 171° apart), 3 I (1 at 3.07, 1 at 3.19 and 1 at 3.55 Å) and 7 Hg at 3.51 to 3.68 Å", "O": "4 Hg (2 at 2.13, 1 at 2.15 and 1 at 2.57 Å)", "I": "7 Hg at 3.07 to 3.68 Å"}, "lowest_mixture_of_other_formulas": [{"formula": "HgI", "space_group": "I4/mmm", "share_of_atoms": 0.5, "formation_energy_eV_per_atom": -0.295, "structure_is_from": "the Materials Project"}, {"formula": "HgO", "space_group": "Pnma", "share_of_atoms": 0.5, "formation_energy_eV_per_atom": -0.448, "structure_is_from": "the Materials Project"}], "energy_above_that_mixture_meV_per_atom": -4}, "measured": ["Measured at an unlisted temperature: a = 17.603 Å, b = 6.981 Å, c = 6.701 Å and β = 101.61° (Stålhandske et al., Acta Crystallographica C, 1985; COD 9015189). The relaxed volume is 0.2% smaller. In the measured cell, the relaxed fractional coordinates put every atom within 0.10 Å of its measured place.", "Measured: volume 25.21 Å³/atom (diffraction)."], "structure": {"cell": {"a": 17.798, "b": 6.985, "c": 6.619, "beta": 101.97}, "sites": [["Hg", "8f", 0.0735, 0.161, 0.2772], ["Hg", "8f", 0.2477, 0.0978, 0.7251], ["O", "8f", 0.1966, 0.1453, 0.3359], ["I", "8f", 0.1115, 0.3293, 0.8157]], "relaxed_in": "r²SCAN+rVV10", "before_relaxation": {"source": "a measured one from the Crystallography Open Database", "space_group": "C2/c", "cell": {"a": 17.603, "b": 6.981, "c": 6.701, "beta": 101.61}, "sites": [["Hg", "8f", 0.0734, 0.1666, 0.278], ["Hg", "8f", 0.2449, 0.0959, 0.7107], ["O", "8f", 0.1972, 0.1423, 0.3411], ["I", "8f", 0.1139, 0.3325, 0.8232]]}}, "notes_on_the_results": {"notes": ["Through its 1 O and 4 I, Hg1 shares a face with 1 Hg, edges with 7 Hg, and corners with 10 Hg (Hg–I–Hg 107 to 158°). Through its 3 O and 3 I, Hg2 shares a face with 1 Hg, edges with 9 Hg, and corners with 6 Hg (Hg–I–Hg 107 to 146°).", "The formation energy is relative to solid Hg, O₂ molecules and solid I₂.", "An estimate puts this formula's other structure higher. It rests on a stored DFT result in the DFT code's r²SCAN+D4, shifted by a fit to the scale of the DFT code's r²SCAN+rVV10. Only the shift depends on a structure that a learned potential relaxed.", "No moments survive from a start with parallel spins.", "The band gap is indirect, from a point near k = (0.63, 0.34, −0.06) to the zone-boundary point k = (1, 0, 0). The least direct gap lies at the zone-boundary point k = (1, 0, 0). Here k is in the reciprocal axes of the conventional cell."]}, "run_times": {"relaxation_and_ground_state": ["r²SCAN+rVV10 single point, 2 runs (16 atoms): 14 s (15 k-points) and 15 s (24 k-points, spin-polarised) on 4 vCPUs (AMD EPYC).", "r²SCAN+rVV10 relaxation, 2 runs (16 atoms): 16 s (120 k-points, 2 steps) and 23 s (24 k-points, 10 steps) on 16 vCPUs (AMD EPYC).", "r²SCAN+rVV10 single point with band energies, 2 runs (16 atoms, 24 k-points): 10 s (bands at 20 k-points) and 15 s (bands at 54 k-points) on 16 vCPUs (AMD EPYC).", "r²SCAN+rVV10+SOC single point with band energies (16 atoms, 15 k-points, bands at 12 k-points): 24 s on 16 vCPUs (AMD EPYC).", "Together these used 25 vCPU-minutes."]}}